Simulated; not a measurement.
{"formula": "Lu6WO12", "space_group": "R-3", "property": "point defect", "of": {"defect": "interstitial H"}, "method": {"name": "r²SCAN supercell at one k-point, searched from several starting structures in PBEsol, corrected for its size, and set against HSE06's band edges", "program": "VASP 6.6.1, with our DFT code for the band edges and the permittivity, and pydefect 0.10.1 for the correction"}, "notes": ["Charges from +1 to −3 were calculated, in a supercell of 76 atoms whose images lie 9.6 Å apart. There, at one mean-value k-point, away from Γ, VASP relaxed 18 defect structures with PBEsol, and then, with r²SCAN, the best at each charge that the defect held. A relaxation stops, often at its first step in the second functional, once it is predicted to gain under 4 meV more in the first or 8 meV in the second, and that gain is counted. One that runs out of steps may have up to 50 meV left. The size correction (after Kumagai and Oba) uses a static permittivity of 18 to 27 by axis.", "The remaining notes are on the crystal's structure and ground state.", "In a wide-gap oxide of Ti, V, Nb, Ta, Mo or W, the gap in r²SCAN is typically 0 to 15% below the measured edge of absorption, by our tests.", "With spin–orbit coupling a gap in r²SCAN is usually too narrow, so it needn't be nearer the real one than the gap without."], "caution": "Some of these results are doubtful; see the notes after them.", "values": {"host_band_gap_eV": 4.32, "stable_charges": [1, 0, -1], "transition_levels": [{"charges": "+1/0", "above_valence_band_eV": 3.29, "below_conduction_band_eV": 1.03, "kind": "electron localised at the defect"}, {"charges": "0/-1", "above_valence_band_eV": null, "below_conduction_band_eV": null}], "formation_energy_with_fermi_level_at_valence_band_top_eV": {"+1": -1.66, "0": 1.63, "-1": 5.25}, "formation_energy_with_fermi_level_in_mid_gap_eV": 0.5, "growth_for_these_energies": {"favours_the_defect": "most", "chemical_potentials_from_elements_at_0_K_eV": {"H": -0.71}, "in_equilibrium_with": ["H₂ gas at 1000 K and 1 bar"]}, "unpaired_electrons": {"+1": 0, "0": 1, "-1": 0}, "capture_of_a_carrier": {"charge_before": 0, "captures": "hole", "zero_phonon_line_eV": 3.29, "relaxation_energy_eV": 0.89, "mean_phonon_energy_meV": 74, "huang_rhys_factor": 12.1, "classical_barrier_to_nonradiative_capture_eV": 1.6, "emission_peak_if_radiative_eV": 2.39, "emission_width_at_300_K_eV": 0.64}}, "structure": {"cell": {"a": 9.601, "c": 9.118}, "sites": [["Lu", "18f", 0.0395, 0.2535, 0.6422], ["W", "3a", 0, 0, 0], ["O", "18f", 0.0301, 0.2209, 0.3981], ["O", "18f", 0.0338, 0.1836, 0.8852]], "relaxed_in": "r²SCAN", "starting_structure": "a calculated one from the Alexandria database"}, "ground_state": {"method": "r²SCAN", "program": "our DFT code", "energy_above_hull_meV_per_atom": 0, "magnetic_order": "none"}, "notes_on_the_results": {"notes": ["Aligned by the mean electrostatic potential, HSE06's valence-band top lies 0.96 eV below r²SCAN's, and its conduction-band bottom 0.40 eV above r²SCAN's, whose gap is 2.96 eV with the supercell's settings. These values leave out spin–orbit coupling, which narrows the ground state's gap by 0.24 eV. Unless it is said below, a deep level stays put while those edges move, so its depth changes by that edge's shift.", "At the level (+1/0) the electron is localised on a single W (one with 6 O neighbours). Its energy is taken from the orbital that it fills, in the distorted cell with that orbital empty, since r²SCAN would spread it out, and moves with the conduction-band bottom from r²SCAN to HSE06. The level (0/−1) isn't settled, since if the localised electron comes out too deep, it comes out too near the conduction band. The crossing (+1/−1) doesn't depend on that, and lies 3.46 eV above the valence-band top.", "At a charge of +1, it has 1 O at 0.99 Å. At a charge of −1, it has 3 Lu at 2.06 Å and 3 O at 2.36 Å. At a charge of 0 the defect has the localised electron. 72% of its orbital is on one W. The W's 6 bonds to O, of 1.91 to 1.98 Å, lengthen by between 0.03 and 0.08 Å.", "At a charge of 0 the defect can capture a hole from the valence-band top, which frees 3.29 eV. The atoms then move, by 1.8 amu^½ Å in mass-weighted distance, and give 0.89 eV to phonons, so the emission peaks at 2.39 eV. Of that relaxation, 0.32 eV is the correction for the cell's size, mostly for the ions' polarisation beyond it. The motion and its forces are only those within the cell. By the forces that set off that motion, the phonons' mean energy is 74 meV, and so the Huang–Rhys factor is 12. That makes the band 0.60 eV wide at half its height in the cold, and 0.64 eV at 300 K. The two states' parabolas cross 1.6 eV up, which is the classical barrier to capture without light. Any error in HSE06's gap passes into these energies. Stiff modes rule the phonons' mean energy, so the Huang–Rhys factor is a lower bound. In our tests in GaN, this method's emission peaks were 0.15 to 0.9 eV too low.", "By this method an electron also traps itself in the perfect crystal, by 0.81 eV, so no more than the rest of its depth binds it to the defect.", "These numbers aren't settled, and are only for information. Counted from the valence-band top, the runs put the level (0/−1) at 3.62 eV.", "H₂ is taken as no richer than at 1000 K and 1 bar, and all else is at 0 K. Steam and hydrogen's other gaseous compounds are counted only as solids at 0 K, so in a crystal that hydrogen reduces easily the true formation energy is higher. With the Fermi level less than 1.66 eV above the valence-band top its energy is below zero, so it would form until it had pushed the Fermi level back.", "The charge 0 is stable by only 0.17 eV, which is within this method's error, so it may not be stable at all. Only its likeliest places were calculated, so a lower one may have been missed. Only the nearest neighbours are listed, so longer bonds may be left out. In such a compound of W, HSE06's gap may be too wide as well as too narrow, and the levels' depths err with it. The edges' error also passes into the formation energies of charged states, and of those with a shallow or localised carrier."], "on_the_method": {"known_error": "This sort of defect wasn't checked systematically, but donors' levels deeper than 0.1 eV were 0.4 eV from measured ones on average, and anion vacancies' 0.6 eV; formation energies were 0.5 eV off for Schottky and Frenkel pairs, nearly all in halides, and a like calculation of neutral oxygen vacancies was 0.8 eV off."}}, "run_times": {"this_property": ["Our DFT code, r²SCAN single point (19 atoms, 54 k-points): 7 s on 4 vCPUs (AMD EPYC 9R45).", "Our DFT code, HSE06 single point with band energies (19 atoms, 3×3×3 k-mesh, bands at 4 k-points): 88 s on 16 vCPUs (AMD EPYC).", "Our DFT code, r²SCAN single point with band energies (19 atoms, 100 k-points, bands at 4 k-points): 15 s on 4 vCPUs (AMD EPYC).", "Our DFT code, r²SCAN DFPT Γ-point phonons, permittivity and Born charges with their ground state (19 atoms, 54 k-points, further k-points of its own for the field's response): 4.3 min on 4 vCPUs (Intel Xeon Platinum 8488C).", "pydefect, finite-size charge corrections, 24 runs: 2 to 6 s each on 4 vCPUs, summing to 59 s.", "Its runs, timed or not, include those on the perfect crystal, and any on an element, but not those behind its hull of competing phases."]}}